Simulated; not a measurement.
{"material": "amorphous SiO₂/largely crystalline HfO₂ with an oxide layer of 75% Ti and 25% Pm", "family": "dipole layers between amorphous silica and largely crystalline hafnia", "design": {"dopant": "Ti", "codopant": "Pm", "share": 25}, "added_cations_1e14_per_cm2": {"Pm": 1.81, "Ti": 5.44}, "method": "Learned potentials made this structure. NEP89 quenched the two films, and PET-MAD relaxed them, and then, with every mass set to 25 u, melted the middle of the stack at 5000 K, held it at 3200 K for 4.5 ps, cooled it to 1400 K in 9 ps and then to 100 K, and relaxed it. r²SCAN in our DFT code at 500 eV (PAW, Γ point, dipole correction) then relaxed it for up to 12 steps, towards 0.12 eV/Å. Atoms tagged 0 stayed where the potentials put them, and those tagged 2 moved as one body. The undoped stacks' and crystalline oxides' values were calculated beforehand in our DFT code, with the same PAW files. A threshold shift is the vacuum step of a blank, which is the same stack with a layer of HfO₂, less this stack's. The learned potential is poor for open 4f shells, so it melted La in place of Pm, and only the DFT relaxation tells the two apart. There Pm is trivalent, with its 4f electrons held in the core, so their levels are left out of the gap.", "check_against_measurements": "This method missed its check: for six elements, differences between mean shifts were 0.32 V off, where 0.25 was allowed and predicting no change gives 0.44. That supports a large change's direction, and not its size. The other quantities are unchecked. No measured shift was compared for Pm. Measured with Ti alone, in other stacks: about +0.25 V for 1 nm of its oxide (Maeng et al., Applied Physics Letters 96, 082905, 2010).", "limits": "There is no silicon channel, gate metal or fixed charge, and the layer was put at the interface by hand. The potentials have no explicit long-range electrostatics. PET-MAD's energies favour large dipoles more than r²SCAN's do, so it probably exaggerates differences between layers. The slab's free faces can set its gap. The melt's height is fixed by an assumed volume for each oxide, which the added thickness mostly repeats.", "note": "This is one small glass. Its step scatters from glass to glass by 0.6 to 1.2 V, depending on the layer, so only the mean of many is a prediction. A state's shares are as our DFT code divides it among the atoms, and another division would give other shares.", "caution": "Some of these results are doubtful; see the notes after them.", "zero_of_the_shifts": "The blank only adds HfO₂ to HfO₂, which should shift nothing, yet its vacuum step lies 0.26 ± 0.05 V from that of the stack with no layer, for an unknown cause. So the zero of these shifts is unsure by about that much, and those from the blank were mostly more negative than the measured ones. This layer's mean shift is negative from the blank and positive from the stack with no layer, so the calculation doesn't show which way it moves a threshold.", "threshold_shift_of_all_cells_V": {"mean": -0.133, "standard_error": 0.073, "cells": 127, "mean_from_the_stack_with_no_layer": 0.135}, "r2SCAN": {"vacuum_step_hafnia_less_silica_eV": -1.859, "slab_gap_eV": 3.168, "highest_filled_state_shares": {"Si": 0.03, "O": 0.95, "Hf": 0.0, "Pm": 0.01, "Ti": 0.01}, "lowest_empty_state_shares": {"Si": 0.0, "O": 0.2, "Hf": 0.04, "Pm": 0.0, "Ti": 0.76}, "threshold_shift_V": -0.007, "largest_force_left_eV_per_angstrom": 0.085, "dopants": {"Pm": {"effective_coordination_number": 5.65, "oxygen_bond_angstrom": 2.367, "share_of_its_oxygens_on_Si": 0.69, "share_of_its_oxygens_on_Hf": 0.23}, "Ti": {"effective_coordination_number": 4.38, "oxygen_bond_angstrom": 1.877, "share_of_its_oxygens_on_Si": 0.44, "share_of_its_oxygens_on_Hf": 0.48}}, "Si_O_Si_bridges": 40, "oxygens_on_one_Si": 17, "O_O_bonds": 0}, "structure_from_the_learned_potentials": {"cell_angstrom": [10.5, 10.5, 29.0], "elements": "Si O O O O Si O Si O O O O O O O O Si O O O O Si Si O Si Si Si Si O O O O O O O O O Si O O O Si Si O O O Si O Si Si Si Si O O Si O O O O O O O Si Si O O Si Si O Si O O O O O O O Hf O O O O O O Hf Hf Hf Hf Hf Hf Hf O O Hf Hf Hf Hf Hf Hf Hf Hf Hf Hf O O O O O Hf O O O Hf O O Hf O O O O O O O O O O O O O Hf O O Hf O O O O O Hf O O O O O O O Pm O O O Ti Pm Ti Ti O Ti O O O O O O Ti O Ti O O", "tags": "00000110011001011111111110001000100000011011111001110100100101001111111022111212111212111222212111111221221221112122111222122212221122221112211211111111111111111111111", "positions_angstrom": [[9.438, 1.567, 7.281], [3.667, 6.087, 7.44], [10.252, 8.343, 5.66], [7.912, 2.169, 7.434], [0.241, 3.894, 8.562], [9.392, 9.756, 11.543], [4.935, 1.728, 16.646], [0.986, 3.529, 7.188], [6.335, 0.138, 7.195], [7.403, 3.7, 13.097], [5.599, 8.48, 11.242], [3.45, 8.221, 8.964], [4.907, 9.695, 5.303], [1.783, 2.182, 10.041], [9.073, 8.654, 8.16], [0.779, 5.122, 13.356], [1.749, 5.109, 12.04], [5.532, 0.532, 11.63], [7.249, 2.47, 10.948], [0.568, 7.562, 14.65], [4.674, 6.337, 14.494], [6.151, 7.068, 10.679], [8.361, 9.76, 14.12], [2.236, 3.437, 12.206], [10.154, 4.938, 9.682], [6.342, 1.71, 7.55], [2.511, 9.424, 8.373], [1.383, 8.343, 5.864], [3.159, 5.796, 12.119], [2.467, 2.821, 7.311], [5.47, 8.047, 7.244], [5.261, 2.635, 6.734], [7.616, 0.72, 14.05], [9.355, 0.16, 6.5], [1.267, 4.969, 6.514], [10.402, 2.577, 6.425], [9.43, 6.233, 8.9], [3.481, 10.419, 5.715], [10.253, 1.352, 8.675], [1.731, 10.19, 9.506], [5.251, 6.461, 9.462], [2.72, 5.62, 6.194], [3.788, 2.358, 15.725], [9.049, 4.251, 10.681], [5.777, 1.671, 9.068], [7.306, 6.198, 17.96], [2.865, 2.28, 11.232], [7.583, 8.795, 5.915], [6.082, 9.27, 6.38], [5.82, 1.799, 10.658], [6.325, 9.607, 12.159], [8.985, 7.698, 9.442], [2.229, 6.995, 5.43], [10.325, 0.488, 11.055], [9.071, 9.065, 6.571], [2.196, 9.582, 5.145], [1.43, 9.852, 15.726], [1.453, 8.596, 7.47], [3.56, 4.339, 5.527], [7.504, 7.487, 9.931], [3.37, 10.364, 7.356], [9.795, 8.429, 10.666], [4.518, 7.212, 8.252], [3.714, 2.834, 6.214], [8.762, 9.378, 15.629], [0.902, 5.341, 10.661], [1.871, 8.485, 14.957], [8.362, 3.306, 11.821], [2.799, 0.837, 11.919], [0.762, 0.929, 9.83], [4.446, 2.733, 11.0], [3.457, 1.497, 5.284], [0.314, 9.878, 21.828], [3.818, 2.104, 22.037], [1.726, 5.132, 15.895], [2.059, 5.854, 19.424], [7.79, 10.018, 11.411], [7.317, 0.632, 23.417], [9.586, 4.266, 15.172], [7.312, 9.878, 21.83], [5.73, 3.507, 20.099], [5.512, 6.057, 19.808], [3.98, 8.74, 18.167], [5.564, 7.039, 23.848], [7.285, 4.952, 19.739], [3.816, 0.63, 23.416], [5.546, 7.564, 18.254], [7.292, 10.141, 19.728], [10.248, 10.414, 16.43], [2.065, 8.469, 22.313], [9.065, 3.222, 22.333], [9.063, 4.596, 23.802], [2.066, 1.782, 23.852], [8.962, 7.533, 18.322], [5.565, 8.469, 22.313], [0.35, 10.002, 19.705], [1.885, 2.402, 18.378], [5.788, 2.299, 18.333], [8.031, 4.929, 16.359], [3.806, 4.897, 19.606], [3.753, 9.842, 19.706], [7.314, 5.888, 23.427], [3.814, 5.889, 23.427], [1.975, 8.829, 20.229], [9.064, 7.038, 23.848], [5.563, 9.843, 23.78], [7.34, 8.76, 18.282], [2.063, 4.596, 23.802], [5.566, 3.221, 22.334], [7.584, 1.163, 18.263], [0.132, 3.528, 18.312], [1.974, 3.424, 20.215], [0.314, 5.888, 23.426], [7.28, 6.126, 15.018], [3.813, 4.629, 21.848], [0.316, 0.632, 23.416], [4.299, 5.875, 17.582], [5.398, 0.712, 19.489], [9.506, 2.58, 12.752], [0.314, 4.63, 21.846], [5.564, 4.597, 23.801], [7.315, 4.63, 21.847], [9.136, 0.821, 20.122], [0.315, 2.107, 22.037], [9.068, 9.841, 23.781], [2.064, 7.038, 23.846], [0.054, 1.078, 18.121], [3.815, 7.352, 22.031], [0.314, 7.352, 22.029], [9.065, 8.468, 22.313], [9.207, 6.042, 19.687], [8.992, 3.483, 20.25], [2.067, 3.221, 22.333], [9.066, 1.781, 23.855], [7.314, 7.352, 22.03], [7.317, 2.106, 22.038], [9.78, 1.579, 15.364], [5.619, 8.752, 20.184], [0.404, 4.88, 19.8], [5.568, 1.781, 23.855], [2.066, 9.843, 23.781], [9.664, 6.296, 16.778], [9.104, 8.741, 20.16], [3.81, 9.877, 21.828], [9.677, 9.698, 13.149], [7.332, 8.648, 13.462], [5.01, 4.596, 12.932], [3.994, 3.903, 15.231], [5.236, 9.552, 13.498], [2.227, 0.686, 19.32], [8.235, 2.435, 14.422], [0.928, 2.832, 14.262], [9.072, 2.191, 18.871], [3.522, 5.85, 15.926], [2.585, 9.102, 13.634], [3.692, 10.466, 13.274], [7.213, 3.185, 15.665], [6.304, 6.037, 11.876], [3.79, 3.268, 18.404], [5.843, 8.034, 16.25], [10.38, 8.982, 17.975], [2.263, 2.244, 16.382], [0.256, 5.847, 15.199], [7.542, 3.655, 18.173], [6.132, 7.489, 14.658], [3.59, 1.446, 14.372], [2.84, 7.544, 15.843]]}, "structure_after_r2SCAN": {"cell_angstrom": [10.5, 10.5, 29.0], "elements": "Si O O O O Si O Si O O O O O O O O Si O O O O Si Si O Si Si Si Si O O O O O O O O O Si O O O Si Si O O O Si O Si Si Si Si O O Si O O O O O O O Si Si O O Si Si O Si O O O O O O O Hf O O O O O O Hf Hf Hf Hf Hf Hf Hf O O Hf Hf Hf Hf Hf Hf Hf Hf Hf Hf O O O O O Hf O O O Hf O O Hf O O O O O O O O O O O O O Hf O O Hf O O O O O Hf O O O O O O O Pm O O O Ti Pm Ti Ti O Ti O O O O O O Ti O Ti O O", "tags": "00000110011001011111111110001000100000011011111001110100100101001111111022111212111212111222212111111221221221112122111222122212221122221112211211111111111111111111111", "positions_angstrom": [[9.438, 1.567, 7.281], [3.667, 6.087, 7.44], [10.252, 8.343, 5.66], [7.912, 2.169, 7.434], [0.241, 3.894, 8.562], [9.42, 9.843, 11.505], [4.908, 2.039, 16.606], [0.986, 3.529, 7.188], [6.335, 0.138, 7.195], [7.288, 3.78, 13.015], [5.632, 8.606, 11.137], [3.45, 8.221, 8.964], [4.907, 9.695, 5.303], [1.809, 2.255, 10.026], [9.073, 8.654, 8.16], [0.914, 5.398, 13.311], [1.806, 5.199, 11.962], [5.546, 0.634, 11.671], [7.266, 2.513, 10.896], [0.537, 7.882, 14.478], [4.523, 6.593, 14.378], [6.159, 7.145, 10.666], [8.38, 9.906, 14.095], [2.163, 3.498, 12.234], [10.163, 4.959, 9.657], [6.342, 1.71, 7.55], [2.511, 9.424, 8.373], [1.383, 8.343, 5.864], [3.264, 5.779, 11.902], [2.467, 2.821, 7.311], [5.47, 8.047, 7.244], [5.261, 2.635, 6.734], [7.581, 0.844, 14.042], [9.355, 0.16, 6.5], [1.267, 4.969, 6.514], [10.402, 2.577, 6.425], [9.43, 6.233, 8.9], [3.481, 10.419, 5.715], [10.253, 1.352, 8.675], [1.757, 10.232, 9.499], [5.283, 6.489, 9.46], [2.72, 5.62, 6.194], [3.795, 2.599, 15.598], [9.037, 4.318, 10.658], [5.742, 1.693, 9.072], [7.304, 6.623, 17.822], [2.859, 2.382, 11.245], [7.583, 8.795, 5.915], [6.082, 9.27, 6.38], [5.804, 1.893, 10.654], [6.376, 9.682, 12.1], [9.015, 7.711, 9.447], [2.229, 6.995, 5.43], [10.364, 0.577, 11.051], [9.071, 9.065, 6.571], [2.196, 9.582, 5.145], [1.427, 10.161, 15.598], [1.453, 8.596, 7.47], [3.56, 4.339, 5.527], [7.547, 7.495, 9.961], [3.37, 10.364, 7.356], [9.816, 8.491, 10.66], [4.518, 7.212, 8.252], [3.714, 2.834, 6.214], [8.826, 9.628, 15.62], [0.914, 5.381, 10.616], [1.841, 8.767, 14.867], [8.315, 3.404, 11.781], [2.841, 0.916, 11.873], [0.801, 0.983, 9.814], [4.456, 2.853, 11.053], [3.457, 1.497, 5.284], [0.317, 10.369, 21.708], [3.821, 2.595, 21.916], [1.72, 5.317, 15.87], [2.061, 6.304, 19.314], [7.816, 10.119, 11.345], [7.32, 1.122, 23.297], [9.617, 4.715, 15.046], [7.316, 10.368, 21.71], [5.714, 3.973, 19.976], [5.512, 6.518, 19.7], [3.986, 9.177, 18.043], [5.568, 7.529, 23.728], [7.282, 5.415, 19.61], [3.819, 1.121, 23.295], [5.531, 7.98, 18.124], [7.292, 10.565, 19.605], [10.282, 10.774, 16.336], [2.068, 8.96, 22.192], [9.069, 3.713, 22.212], [9.067, 5.087, 23.681], [2.07, 2.272, 23.732], [8.947, 7.971, 18.169], [5.569, 8.959, 22.192], [0.367, 10.45, 19.587], [1.891, 2.834, 18.228], [5.79, 2.729, 18.222], [8.034, 5.28, 16.235], [3.808, 5.329, 19.476], [3.767, 10.297, 19.576], [7.318, 6.379, 23.307], [3.818, 6.38, 23.306], [1.986, 9.3, 20.116], [9.068, 7.528, 23.727], [5.567, 10.334, 23.659], [7.315, 9.19, 18.149], [2.066, 5.087, 23.681], [5.57, 3.711, 22.213], [7.589, 1.592, 18.183], [0.139, 3.952, 18.188], [1.977, 3.874, 20.083], [0.318, 6.378, 23.305], [7.125, 6.35, 14.924], [3.816, 5.119, 21.727], [0.319, 1.122, 23.295], [4.3, 6.241, 17.496], [5.402, 1.169, 19.398], [9.461, 2.775, 12.782], [0.317, 5.12, 21.726], [5.568, 5.087, 23.681], [7.319, 5.121, 21.726], [9.156, 1.283, 20.033], [0.319, 2.598, 21.917], [9.071, 10.332, 23.66], [2.067, 7.528, 23.726], [0.062, 1.486, 18.007], [3.819, 7.843, 21.91], [0.317, 7.842, 21.909], [9.069, 8.958, 22.192], [9.216, 6.5, 19.549], [9.0, 3.952, 20.13], [2.07, 3.711, 22.212], [9.069, 2.271, 23.734], [7.318, 7.842, 21.909], [7.32, 2.597, 21.918], [9.762, 1.919, 15.289], [5.622, 9.213, 20.069], [0.411, 5.326, 19.667], [5.571, 2.272, 23.734], [2.07, 10.334, 23.661], [9.674, 6.688, 16.676], [9.079, 9.209, 20.034], [3.814, 10.368, 21.707], [9.68, 9.859, 13.119], [7.398, 8.774, 13.415], [5.006, 4.788, 12.942], [4.01, 4.142, 15.105], [5.283, 9.554, 13.437], [2.239, 1.139, 19.189], [8.165, 2.57, 14.358], [0.84, 3.272, 14.277], [9.084, 2.621, 18.778], [3.476, 6.123, 15.857], [2.679, 9.295, 13.592], [3.805, 10.634, 13.209], [7.29, 3.458, 15.634], [6.298, 6.202, 11.934], [3.782, 3.688, 18.27], [5.77, 8.356, 16.099], [10.416, 9.383, 17.895], [2.253, 2.516, 16.223], [0.309, 6.202, 15.172], [7.539, 4.092, 18.07], [5.991, 7.754, 14.517], [3.758, 1.63, 14.281], [2.697, 7.782, 15.832]]}, "notes_on_the_results": {"known_limit": "Where our DFT code holds a lanthanide's 4f shell in the core, it uses pslibrary's PAW files with an added f projector. That projector was set by agreement with VASP, so a repeat in VASP isn't wholly independent. "}, "run_times": ["melt and quench of 2 cells with the learned potential PET-MAD, 64 runs (167 atoms): 2,032 to 8,424 s each on 4 vCPUs (AMD EPYC, Intel Xeon).", "r²SCAN relaxation in our DFT code, 128 runs (167 atoms): 123 to 1,285 s each on 16 vCPUs (AMD EPYC, Intel Xeon).", "HSE06 single point in our DFT code, 4 runs (167 atoms): 502 to 1,219 s each on 16 vCPUs (AMD EPYC, Intel Xeon)."]}